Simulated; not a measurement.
{"formula": "Cu7PS6", "space_group": "P2_13", "property": "band gap", "method": {"name": "HSE06, without phonons or spin–orbit coupling, but for the values that name the coupling", "program": "dft", "known_error": "In our tests on 80 compounds of Cu or Ag, HSE06 missed the measured gap by 0.35 eV on average, and was usually too narrow."}, "values": {"band_gap_eV": 1.91, "gap_type": "direct", "valence_top_at": "Γ", "conduction_bottom_at": "Γ", "least_direct_gap_eV": 1.91, "band_gap_with_spin_orbit_eV": 1.87}, "structure": {"cell": {"a": 9.614}, "sites": [["Cu", "4a", 0.1095, 0.1095, 0.1095], ["Cu", "12b", 0.0133, 0.3446, 0.3238], ["Cu", "12b", 0.0251, 0.7663, 0.7464], ["P", "4a", 0.4948, 0.4948, 0.4948], ["S", "4a", 0.2402, 0.2402, 0.2402], ["S", "4a", 0.6192, 0.6192, 0.6192], ["S", "4a", 0.9811, 0.9811, 0.9811], ["S", "12b", 0.1198, 0.6377, 0.1175]], "relaxed_in": "r²SCAN", "starting_structure": "a calculated one from the Materials Project"}, "ground_state": {"method": "r²SCAN", "program": "dft", "energy_above_hull_meV_per_atom": 46, "band_gap_eV": 1.09, "magnetic_order": "none"}, "notes_on_the_results": {"notes": ["The gap with spin–orbit coupling is HSE06's, less the 0.04 eV that the coupling takes from the gap in r²SCAN on this structure."]}, "run_times": {"this_property": ["HSE06 single point with band energies (56 atoms, 2×2×2 k-mesh, bands at 1 k-point): 87 s on 32 vCPUs (AMD EPYC).", "r²SCAN+SOC single point with band energies (56 atoms, 3×3×3 k-mesh, with a search for the band edges over many further k-points): 9.2 min on 16 vCPUs (AMD EPYC).", "Together these used 3.2 vCPU-hours.", "Of these, the runs added for a study of the band edges with spin–orbit coupling (methods run: r²SCAN+SOC) used 2.5 vCPU-hours.", "A calculation may also rest on runs that weren't added for it."]}}